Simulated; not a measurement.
{"material": "P-31m Ta₂N(0001) on R-3m PtTe(0001)", "family": "joints between two conductors", "design": {"substrate": "PtTe", "film": "Ta2N", "fit": 1}, "method": "One abrupt interface between two stoichiometric slabs in vacuum, at 0 K, with the film strained to the substrate. Indices are on the axes of each space group's standard setting. Each crystal was relaxed beforehand in r²SCAN+rVV10 in VASP. The learned potential PET-MAD ranked its faces and endings, and with D3 chose the arrangement, and but for magnetic metals and some other magnets set the film's thinning and inner displacements and each slab's far face, which DFT holds as they are. r²SCAN+rVV10 in our DFT code (PAW, 480 eV, dipole correction) relaxed up to 6 Å on each side of the interface, and the same atoms of each slab alone, for up to three pairs of endings. The values are those of the pair with the highest work of separation less the cost of its two cuts, which is the potential's less what the bare slabs gain in DFT.", "check_against_measurements": {"summary": "The works were compared with published values for 30 pairs. The 6 pairs of solid elements, whose values rest on estimated surface energies, were 0.27 J/m² off (root mean square), but the 24 of a metal on a carbide, nitride or boride, mostly measured as liquid drops and then raised by 28% (the median by which the solid metals' calculated surface energies exceed their liquids' measured surface tensions), were 1.3 J/m² too high on average, and their differences hardly beat predicting none (1.15 against 1.26 J/m²). The work functions of 41 faces, nearly all of elements, were 0.31 eV off, and 0.11 eV too low on average. Works between other compounds, and the distance, are unchecked. About a fifth of the library was added after this comparison: most of its magnets, ordered alloys and semimetals, every crystal of over 24 atoms, and those with Pr, Nd or a noble gas.", "properties": {"work of separation": {"bar": "missed, with an error in a change of 1.18 J/m², against a bar of 0.45 and 1.44 for predicting no change", "least_change_taken_as_resolved": "1.45 J/m²"}, "contact potential": {"bar": "missed, with an error in a change of 0.41 eV, against a bar of 0.30 and 0.82 for predicting no change", "least_change_taken_as_resolved": "0.45 eV"}}}, "warnings": ["Nothing tests how far the two crystals would react in time, or whether this interface could be grown. Other faces, endings or oxygen contents can give very different values."], "substrate": {"formula": "PtTe", "space_group": "R-3m", "lattice_lengths_A": [3.96, 3.96, 20.328], "face": "(0001)", "cells_in_the_ending": 1, "outer_planes_before_relaxing": "Te, Pt at 1.2 Å, Pt at 2.7 Å", "on_the_relaxed_bare_face": "each element's outermost atom lies at a depth of 0.0 Å for Te and 1.2 Å for Pt", "bare_work_function_eV": 4.78}, "film": {"formula": "Ta2N", "space_group": "P-31m", "lattice_lengths_A": [5.279, 5.279, 4.923], "face": "(0001)", "cells_in_the_ending": 1, "outer_planes_before_relaxing": "Ta₃, N at 1.2 Å, Ta₃ at 2.4 Å", "on_the_relaxed_bare_face": "each element's outermost atom lies at a depth of 0.0 Å for Ta and 1.2 Å for N", "note": "The lattice lengths are the unstrained crystal's, and the bare levels the strained film's.", "bare_work_function_eV": 4.96}, "fit": "4 cells of Ta₂N(0001) on 7 of PtTe(0001), with [2-1-10] along [41-50], in 95.1 Å² and 164 atoms; the film is strained by −0.8% and −0.8% in the plane and +1.0% along its normal", "values": {"work_of_separation_J_per_m2": 2.34, "shortest_distance_across_A": 2.67, "contact_potential_eV": 0.18}, "standard_errors": {}, "definitions": {"work_of_separation_J_per_m2": "The energy to part the interface into two relaxed slabs, with the film still strained.", "shortest_distance_across_A": "The shortest distance between an atom of the substrate and one of the film.", "contact_potential_eV": "The film's work function less the substrate's, on the bare faces that join."}, "search": ["the learned potential PET-MAD, with D3's dispersion, relaxed 64 placings of 3 pairs of endings, and has a work of separation of 2.71 J/m² for this one", "PtTe ends, before relaxing and in one cell of its face, in Te, Pt at 1.2 Å, Pt at 2.7 Å", "Ta₂N ends, before relaxing and in one cell of its face, in Ta₃, N at 1.2 Å, Ta₃ at 2.4 Å"], "other_endings": ["in the same DFT with Ta₂N ending in N, Ta₃ at 1.2 Å, N at 2.5 Å (the cut goes through a plane of N₂, and leaves it partly filled, with N), which ranks 1.05 J/m² behind: contact potential +0.08 eV and work of separation 1.06 J/m², with a bare work function of 4.86 eV for Ta₂N and N–Te nearest across (its joined cell's furthest atom, of N, moved 0.50 Å)"], "bonding": "shortest distance across 2.67 Å (Ta–Te, the film's atom first); contacts within 1.17 times their covalent radii and 0.7 Å of both atoms' shortest: Ta–Te 20.0 per nm² at 2.67–3.35 Å, Ta–Pt 1.1 per nm² at 3.44 Å", "structure": {"cell_A": [[-1.98, 10.288, 0.0], [-7.92, -6.859, 0.0], [0.0, 0.0, 40.32]], "symbols": "Te Pt Pt Te Te Pt Pt Te Te Pt Pt Te Te Pt Pt Te Te Pt Pt Te Te Pt Pt Te Te Pt Pt Te Te Pt Pt Te Te Pt Pt Te Te Pt Pt Te Te Pt Pt Te Te Pt Pt Te Te Pt Pt Te Te Pt Pt Te N N Ta Ta Ta N Ta Ta Ta N N Ta Ta Ta N Ta Ta Ta N N Ta Ta Ta N Ta Ta Ta N N Ta Ta Ta N Ta Ta Ta N N Ta Ta Ta N Ta Ta Ta N N Ta Ta Ta N Ta Ta Ta N N Ta Ta Ta N Ta Ta Ta N N Ta Ta Ta N Ta Ta Ta N N Ta Ta Ta N Ta Ta Ta N N Ta Ta Ta N Ta Ta Ta N N Ta Ta Ta N Ta Ta Ta N N Ta Ta Ta N Ta Ta Ta", "substrate_atoms": 56, "positions_from_the_learned_potential_A": [[-3.97, -0.0, 6.93], [-5.95, -1.15, 8.17], [-3.96, -2.29, 9.65], [-5.94, -3.43, 10.91], [-5.94, -1.15, 13.65], [-3.94, -2.28, 14.9], [-3.98, 0.02, 16.34], [-5.85, -1.26, 17.72], [-5.95, 3.43, 6.93], [-7.93, 2.28, 8.17], [-5.94, 1.14, 9.65], [-7.92, 0.0, 10.91], [-7.92, 2.26, 13.61], [-5.94, 1.15, 14.88], [-5.97, 3.43, 16.31], [-7.93, 2.29, 17.78], [-1.99, 3.43, 6.93], [-3.97, 2.28, 8.17], [-1.98, 1.14, 9.65], [-3.96, 0.0, 10.91], [-3.96, 2.32, 13.64], [-2.0, 1.17, 14.9], [-2.01, 3.46, 16.37], [-4.06, 2.28, 17.75], [-3.97, 6.86, 6.93], [-5.95, 5.71, 8.17], [-3.96, 4.57, 9.65], [-5.94, 3.43, 10.91], [-5.96, 5.73, 13.64], [-3.98, 4.6, 14.92], [-3.95, 6.88, 16.4], [-5.87, 5.68, 17.77], [-5.95, -3.43, 6.93], [-7.93, -4.58, 8.17], [-7.92, 4.57, 9.65], [-0.0, 0.0, 10.91], [-7.93, -4.56, 13.62], [-7.93, 4.55, 14.86], [-5.91, -3.48, 16.31], [-7.94, -4.59, 17.56], [-7.93, -0.0, 6.93], [-1.99, 5.71, 8.17], [-7.92, -2.29, 9.65], [-1.98, 3.43, 10.91], [-1.99, 5.69, 13.66], [-7.92, -2.29, 14.92], [-7.86, 0.0, 16.35], [-1.93, 5.85, 17.71], [-0.01, -0.0, 6.93], [-1.99, -1.15, 8.17], [-1.98, 8.0, 9.65], [-3.96, 6.86, 10.91], [-1.95, -1.13, 13.67], [-1.95, 7.99, 14.9], [-9.9, 3.43, 16.32], [-2.01, -1.09, 17.71], [-6.16, 3.3, 33.39], [-6.16, -4.71, 33.39], [-6.45, -3.01, 32.42], [-7.48, -5.82, 32.42], [-6.51, 4.99, 32.42], [-9.12, 2.72, 31.17], [-4.84, -3.57, 29.98], [-7.81, -4.14, 29.98], [-7.8, 3.86, 29.98], [-6.16, 3.29, 28.73], [-6.16, -4.71, 28.73], [-6.49, -3.0, 27.47], [-7.48, -5.86, 27.47], [-6.49, 5.01, 27.47], [-9.13, 2.72, 26.24], [-4.83, -3.57, 25.01], [-7.8, -4.15, 25.03], [-7.8, 3.85, 25.01], [-6.16, 3.29, 23.73], [-6.15, -4.73, 23.77], [-6.49, -2.99, 22.57], [-7.47, -5.91, 22.53], [-6.49, 5.02, 22.48], [-9.12, 2.69, 21.25], [-4.91, -3.39, 20.07], [-7.75, -4.16, 20.18], [-7.77, 3.9, 20.1], [-5.17, -1.85, 33.39], [-7.15, 0.43, 33.39], [-7.44, 2.14, 32.42], [-8.48, -0.67, 32.42], [-5.52, -0.16, 32.42], [-8.13, -2.42, 31.17], [-5.83, 1.57, 29.98], [-8.8, 1.0, 29.98], [-6.81, -1.28, 29.98], [-5.17, -1.85, 28.73], [-7.15, 0.43, 28.73], [-7.48, 2.15, 27.47], [-8.47, -0.71, 27.47], [-5.5, -0.14, 27.47], [-8.14, -2.43, 26.24], [-5.82, 1.58, 25.01], [-8.8, 1.0, 25.02], [-6.81, -1.28, 25.03], [-5.14, -1.84, 23.75], [-7.13, 0.44, 23.77], [-7.48, 2.13, 22.48], [-8.47, -0.73, 22.59], [-5.47, -0.12, 22.48], [-8.14, -2.43, 21.38], [-5.87, 1.62, 20.02], [-8.92, 0.89, 20.07], [-6.9, -1.18, 20.2], [-2.2, 6.73, 33.39], [-2.2, -1.28, 33.39], [-2.49, 0.42, 32.42], [-3.52, -2.39, 32.42], [-2.55, 8.42, 32.42], [-5.16, 6.15, 31.17], [-0.88, -0.14, 29.98], [-3.85, -0.72, 29.98], [-3.84, 7.29, 29.98], [-2.2, 6.72, 28.73], [-2.2, -1.28, 28.73], [-2.53, 0.43, 27.47], [-3.52, -2.43, 27.47], [-2.53, 8.44, 27.47], [-5.17, 6.15, 26.24], [-0.88, -0.16, 25.02], [-3.84, -0.71, 25.02], [-3.86, 7.3, 25.02], [-2.22, 6.73, 23.78], [-2.2, -1.28, 23.75], [-2.54, 0.42, 22.49], [-3.51, -2.42, 22.46], [-2.52, 8.43, 22.5], [-5.18, 6.18, 21.21], [-0.88, -0.11, 20.05], [-3.85, -0.66, 19.93], [-3.9, 7.23, 19.81], [-1.21, 1.58, 33.39], [-3.19, 3.86, 33.39], [-3.48, 5.57, 32.42], [-4.51, 2.76, 32.42], [-1.56, 3.27, 32.42], [-4.17, 1.01, 31.17], [-1.87, 5.0, 29.98], [-4.84, 4.43, 29.98], [-2.85, 2.15, 29.98], [-1.21, 1.58, 28.73], [-3.19, 3.86, 28.73], [-3.52, 5.58, 27.47], [-4.51, 2.72, 27.47], [-1.54, 3.29, 27.47], [-4.18, 1.0, 26.24], [-1.87, 5.01, 25.03], [-4.85, 4.44, 25.01], [-2.86, 2.14, 25.02], [-1.21, 1.55, 23.78], [-3.21, 3.88, 23.76], [-3.55, 5.62, 22.47], [-4.5, 2.72, 22.48], [-1.52, 3.29, 22.6], [-4.18, 1.02, 21.25], [-1.95, 4.88, 20.22], [-4.86, 4.37, 20.08], [-2.71, 2.13, 20.12]], "relaxed_positions_A": [[-3.97, -0.0, 6.93], [-5.95, -1.15, 8.17], [-3.96, -2.29, 9.65], [-5.94, -3.43, 10.91], [-5.88, -1.08, 13.67], [-3.87, -2.2, 14.89], [-3.95, 0.09, 16.36], [-5.8, -1.17, 17.78], [-5.95, 3.43, 6.93], [-7.93, 2.28, 8.17], [-5.94, 1.14, 9.65], [-7.92, 0.0, 10.91], [-7.86, 2.34, 13.64], [-5.89, 1.21, 14.89], [-5.89, 3.5, 16.33], [-7.86, 2.34, 17.84], [-1.99, 3.43, 6.93], [-3.97, 2.28, 8.17], [-1.98, 1.14, 9.65], [-3.96, 0.0, 10.91], [-3.91, 2.38, 13.68], [-1.94, 1.24, 14.93], [-1.93, 3.52, 16.4], [-3.97, 2.38, 17.75], [-3.97, 6.86, 6.93], [-5.95, 5.71, 8.17], [-3.96, 4.57, 9.65], [-5.94, 3.43, 10.91], [-5.91, 5.8, 13.69], [-3.9, 4.67, 14.93], [-3.89, 6.98, 16.4], [-5.78, 5.76, 17.75], [-5.95, -3.43, 6.93], [-7.93, -4.58, 8.17], [-7.92, 4.57, 9.65], [-0.0, 0.0, 10.91], [-7.87, -4.5, 13.65], [-7.87, 4.61, 14.9], [-5.82, -3.4, 16.35], [-7.83, -4.51, 17.56], [-7.93, -0.0, 6.93], [-1.99, 5.71, 8.17], [-7.92, -2.29, 9.65], [-1.98, 3.43, 10.91], [-1.91, 5.75, 13.68], [-7.84, -2.23, 14.94], [-7.81, 0.07, 16.35], [-1.88, 5.95, 17.74], [-0.01, -0.0, 6.93], [-1.99, -1.15, 8.17], [-1.98, 8.0, 9.65], [-3.96, 6.86, 10.91], [-1.87, -1.04, 13.69], [-1.9, 8.07, 14.9], [-9.84, 3.49, 16.35], [-2.0, -1.02, 17.73], [-6.23, 3.26, 33.4], [-6.23, -4.75, 33.4], [-6.53, -3.04, 32.44], [-7.56, -5.85, 32.43], [-6.59, 4.95, 32.44], [-9.2, 2.69, 31.19], [-4.91, -3.61, 29.99], [-7.88, -4.18, 30.0], [-7.88, 3.83, 30.0], [-6.23, 3.26, 28.75], [-6.23, -4.75, 28.75], [-6.56, -3.03, 27.48], [-7.55, -5.89, 27.48], [-6.56, 4.97, 27.48], [-9.2, 2.68, 26.26], [-4.91, -3.6, 25.04], [-7.88, -4.19, 25.06], [-7.87, 3.82, 25.04], [-6.23, 3.26, 23.76], [-6.23, -4.76, 23.8], [-6.55, -3.03, 22.58], [-7.56, -5.92, 22.58], [-6.57, 4.99, 22.51], [-9.21, 2.66, 21.3], [-4.98, -3.5, 20.05], [-7.83, -4.23, 20.22], [-7.86, 3.91, 20.17], [-5.24, -1.88, 33.4], [-7.22, 0.4, 33.4], [-7.52, 2.1, 32.44], [-8.55, -0.71, 32.43], [-5.6, -0.19, 32.44], [-8.21, -2.46, 31.19], [-5.9, 1.54, 29.99], [-8.87, 0.97, 30.0], [-6.89, -1.32, 30.0], [-5.24, -1.89, 28.75], [-7.22, 0.4, 28.75], [-7.56, 2.11, 27.48], [-8.54, -0.75, 27.48], [-5.57, -0.17, 27.48], [-8.21, -2.46, 26.26], [-5.9, 1.55, 25.04], [-8.87, 0.96, 25.05], [-6.89, -1.32, 25.05], [-5.22, -1.89, 23.78], [-7.21, 0.4, 23.79], [-7.55, 2.09, 22.51], [-8.55, -0.75, 22.58], [-5.56, -0.17, 22.53], [-8.22, -2.47, 21.39], [-5.99, 1.55, 20.08], [-8.98, 0.85, 20.12], [-6.94, -1.22, 20.23], [-2.27, 6.69, 33.4], [-2.27, -1.32, 33.4], [-2.57, 0.39, 32.44], [-3.6, -2.42, 32.43], [-2.63, 8.38, 32.44], [-5.24, 6.12, 31.19], [-0.95, -0.18, 29.99], [-3.92, -0.75, 30.0], [-3.92, 7.26, 30.0], [-2.27, 6.69, 28.75], [-2.27, -1.32, 28.75], [-2.6, 0.4, 27.48], [-3.59, -2.46, 27.48], [-2.6, 8.4, 27.48], [-5.24, 6.11, 26.26], [-0.96, -0.18, 25.05], [-3.92, -0.75, 25.04], [-3.93, 7.26, 25.04], [-2.29, 6.69, 23.79], [-2.28, -1.33, 23.77], [-2.61, 0.4, 22.55], [-3.59, -2.45, 22.46], [-2.61, 8.39, 22.53], [-5.25, 6.13, 21.23], [-0.99, -0.16, 20.13], [-3.89, -0.76, 20.06], [-3.95, 7.2, 19.84], [-1.28, 1.55, 33.4], [-3.26, 3.83, 33.4], [-3.56, 5.53, 32.44], [-4.59, 2.72, 32.43], [-1.64, 3.24, 32.44], [-4.25, 0.97, 31.19], [-1.94, 4.97, 29.99], [-4.91, 4.39, 30.0], [-2.93, 2.11, 30.0], [-1.28, 1.54, 28.75], [-3.26, 3.83, 28.75], [-3.6, 5.54, 27.48], [-4.58, 2.68, 27.48], [-1.61, 3.26, 27.48], [-4.25, 0.97, 26.26], [-1.95, 4.98, 25.05], [-4.91, 4.4, 25.03], [-2.94, 2.12, 25.05], [-1.29, 1.53, 23.81], [-3.28, 3.85, 23.78], [-3.6, 5.57, 22.48], [-4.58, 2.69, 22.52], [-1.6, 3.26, 22.61], [-4.26, 0.97, 21.3], [-2.03, 4.83, 20.2], [-4.93, 4.32, 20.11], [-2.82, 2.1, 20.19]], "largest_force_eV_per_A": 0.062}, "run_times": ["structure search with the learned potential PET-MAD and D3 (164 atoms): 347 s on 16 vCPUs (AMD EPYC).", "r²SCAN+rVV10 relaxation of a slab in our DFT code, 5 runs (56 to 164 atoms): 47 to 889 s each on 16 vCPUs (AMD EPYC, Intel Xeon).", "r²SCAN+rVV10 single point of a slab in our DFT code, 2 runs (164 atoms): 197 to 206 s each on 60 vCPUs (AMD EPYC).", "r²SCAN+rVV10 single point of a slab in our DFT code, 3 runs (56 to 108 atoms): 37 to 138 s each on 16 vCPUs (AMD EPYC)."]}